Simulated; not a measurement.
{"formula": "Ce2Pd3Ge5", "space_group": "Ibam", "property": "electric field gradients and quadrupole couplings", "method": {"name": "r²SCAN", "program": "our DFT code", "known_error": "In our tests on 74 crystals, none a known magnet or with a U, 83 quadrupole couplings lay typically 10% from the measured ones, but small ones can be far off, and in four salts with nearly degenerate d orbitals Fe's Mössbauer splittings were mostly 1.6 to 3 times too large."}, "notes": ["The gradients are for atoms at rest. Vzz is the tensor's principal value of largest size. A coupling is the size of eQVzz/h, for the isotope's tabulated quadrupole moment Q (Stone, IAEA, INDC(NDS)-0833, 2021). A site's number counts its element's sites in the structure's order.", "Spin–orbit coupling is left out, which can move the gradients at and beside Ce. In our tests it moved some heavy elements' by next to nothing, and Bi's in Bi₂Se₃ by over half.", "The gradients are those of the magnetic state, whose order, uneven filling of the orbitals or slight distortion can give a site a gradient or an asymmetry that the structure's symmetry forbids. Where it makes a site's atoms differ, the largest is given. An NQR line leaves out the hyperfine field of that order, which would split it.", "The remaining notes are on the crystal's structure and ground state.", "r²SCAN leaves the 4f electron of trivalent Ce at the Fermi level, which can make an insulator a metal. A partly filled 4f shell has several states in r²SCAN, and a calculation can end in one that is up to 0.1 eV per atom above the lowest.", "r²SCAN can give a metal moments that are too large, or that the real one lacks, and can choose the wrong order."], "caution": "Some of these results are doubtful; see the notes after them.", "structure": {"cell": {"a": 10.183, "b": 12.112, "c": 6.226}, "sites": [["Ce", "8j", 0.2313, 0.3709, 0], ["Pd", "4a", 0, 0, 0.25], ["Pd", "8j", 0.108, 0.6405, 0], ["Ge", "4b", 0.5, 0, 0.25], ["Ge", "8g", 0, 0.2248, 0.25], ["Ge", "8j", 0.1544, 0.1069, 0]], "relaxed_in": "r²SCAN", "starting_structure": "a calculated one from the Open Quantum Materials Database"}, "values": {"sites": {"Ce": {"Vzz_1e21_V_per_m2": null}, "Pd1": {"Vzz_1e21_V_per_m2": 1.63, "asymmetry": 0.92, "isotope": "105Pd", "quadrupole_coupling_size_MHz": 26.1, "highest_NQR_line_MHz": 6.98}, "Pd2": {"Vzz_1e21_V_per_m2": 1.63, "asymmetry": 0.27, "isotope": "105Pd", "quadrupole_coupling_size_MHz": 26.0, "highest_NQR_line_MHz": 7.69}, "Ge1": {"Vzz_1e21_V_per_m2": -6.94, "asymmetry": 0.57, "Vzz_axis": "along a", "isotope": "73Ge", "quadrupole_coupling_size_MHz": 32.9, "highest_NQR_line_MHz": 5.34}, "Ge2": {"Vzz_1e21_V_per_m2": -8.17, "asymmetry": 0.54, "isotope": "73Ge", "quadrupole_coupling_size_MHz": 38.7, "highest_NQR_line_MHz": 6.3}, "Ge3": {"Vzz_1e21_V_per_m2": -8.13, "asymmetry": 0.37, "Vzz_axis": "at 42° to its shortest bond (to Pd)", "isotope": "73Ge", "quadrupole_coupling_size_MHz": 38.5, "highest_NQR_line_MHz": 6.35}}}, "ground_state": {"method": "r²SCAN", "program": "our DFT code", "energy_above_hull_meV_per_atom": 0, "magnetic_order": "antiferromagnetic", "kind_of_order_is_decided_in_this_method": false}, "notes_on_the_results": {"notes": ["In 10²¹ V/m², Vzz comes out as −4.27 (asymmetry 0.25) at Ce. That isn't given as a value, since the f shell may be partly filled, and this calculation can't be relied on for which of its orbitals are filled.", "By Löwdin's projections, Ge1's p orbital along the axis of Vzz holds 1.05 electrons, and the two across it 0.91 each on average; Ge2's p orbital along the axis of Vzz holds 1.03 electrons, and the two across it 0.87 each on average; Ge3's p orbital along the axis of Vzz holds 1.08 electrons, and the two across it 0.89 each on average. These counts move charge from anions to cations, so they compare only between sites with like neighbours, and to about 0.03 electron. In our tests an imbalance of under 0.2 electron followed the gradient poorly.", "The gradient at Pd1 and Pd2 is what is left of large parts that cancel. In our repeats of gradients over 0.3 × 10²¹ V/m² that passed our other checks, our DFT code's and VASP's sizes differed by over a quarter at 3 of 36 sites of Pd and 12 of 55 of Pt.", "At Pd1 and Pd2, a coarser mesh of k-points may change the gradient by up to a quarter, or by 0.04 × 10²¹ V/m² where it is small.", "Where the asymmetry is near 1, Vzz's sign and axis say little.", "The remaining notes are on the crystal's structure and ground state.", "The magnetic order is undecided, since the lowest states are too close to rank with confidence.", "A distortion to a lower symmetry shifts atoms by up to 0.01 Å, which is averaged out in the structure that is given."]}, "run_times": {"this_property": ["Our DFT code, r²SCAN single point with electric field gradients, stopped by an error (40 atoms, 162 k-points, spin-polarised): 39 min on 32 vCPUs (AMD EPYC).", "Our DFT code, r²SCAN single point with electric field gradients (40 atoms, 162 k-points, spin-polarised): 61 min on 32 vCPUs (AMD EPYC).", "Our DFT code, r²SCAN single point with electric field gradients (40 atoms, 96 k-points, spin-polarised): 71 min on 16 vCPUs (AMD EPYC).", "Our DFT code, r²SCAN single point with electric field gradients, with its SCF unconverged (40 atoms, 96 k-points, spin-polarised): 56 min on 16 vCPUs (AMD EPYC).", "Our DFT code, r²SCAN single point, with its SCF unconverged (40 atoms, 128 k-points, spin-polarised): 99 min on 16 vCPUs (AMD EPYC).", "Our DFT code, r²SCAN single point, out of memory (40 atoms, 128 k-points, spin-polarised): 4 s on 32 vCPUs (AMD EPYC).", "Our DFT code, r²SCAN single point (40 atoms, 128 k-points, spin-polarised): 3.1 h on 16 vCPUs (AMD EPYC).", "Together these used 164 vCPU-hours."]}}